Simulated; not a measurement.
{"formula": "RbMgMnCl6", "space_group": "C2", "property": "Bader charges", "method": {"name": "r²SCAN+U+rVV10 (U = 1.7 eV on Mn), with Bader's analysis of the density", "program": "our DFT code", "known_error": "In our tests on over 100 crystals, our DFT code's and VASP's mean charges of an element differed by 0.01 e in the median, and by about 0.3 e at most, in perchlorates, where our DFT code's match a calculation with all the electrons."}, "notes": ["Sites are numbered by element in the order of the structure's list, and are given only where an element's atoms differ by 0.05 e or more.", "A Bader charge is not an oxidation state: in a salt it's usually smaller, and in an alloy it also counts how the atoms share the space.", "Our own script averages the atoms' charges, and gives any maximum of the density on a bond between two like atoms of a non-metal or metalloid to those atoms.", "The remaining notes are on the crystal's structure and ground state.", "In our tests on five chlorides and bromides, the gap in r²SCAN with a U was up to 1.5 eV too narrow.", "r²SCAN+U+rVV10 can choose the wrong magnetic order, or give one to a crystal that really has none."], "caution": "The crystal's structure or ground state is in some doubt; see the notes after the results.", "structure": {"cell": {"a": 6.524, "b": 10.646, "c": 7.269, "beta": 92.59}, "sites": [["Rb", "2a", 0, 0, 0], ["Mg", "2b", 0, 0.6712, 0.5], ["Mn", "2b", 0, 0.3265, 0.5], ["Cl", "4c", 0.131, 0.4854, 0.6881], ["Cl", "4c", 0.1767, 0.1776, 0.6801], ["Cl", "4c", 0.1896, 0.8093, 0.7087]], "relaxed_in": "r²SCAN+U+rVV10 (U = 1.7 eV on Mn)", "starting_structure": "a calculated one from the Alexandria database"}, "values": {"mean_charges_e": {"Rb": 0.89, "Mg": 1.74, "Mn": 1.62, "Cl": -0.71}, "charges_of_unlike_sites_e": {"Cl1": -0.66, "Cl2": -0.67, "Cl3": -0.8}, "mean_basin_volumes_Å3": {"Rb": 28.5, "Mg": 5.4, "Mn": 9.5, "Cl": 31.6}}, "ground_state": {"method": "r²SCAN+U+rVV10", "program": "our DFT code", "energy_above_hull_meV_per_atom": 48, "magnetic_order": "ferromagnetic", "kind_of_order_is_decided_in_this_method": false}, "notes_on_the_results": {"notes": ["The basins leave out 8% of the cell, where the density is under 0.001 electrons per bohr³.", "The remaining notes are on the crystal's structure and ground state.", "The magnetic order is undecided, since the lowest states are too close to rank with confidence."]}, "run_times": {"this_property": ["Our DFT code, r²SCAN+U+rVV10 single point with Bader charges (9 atoms, 192 k-points, spin-polarised): 66 s on 16 vCPUs (Intel Xeon)."]}}